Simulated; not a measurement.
{"formula": "LaTe2O5Br", "space_group": "I4/mmm", "property": "relaxed structure and formation energy", "method": {"name": "r²SCAN+rVV10", "program": "our DFT code", "known_error": "On layered crystals in our tests, it missed measured formation enthalpies by 0.08 eV per atom and volumes by 1.9% on average. Its competing phases and elements may have used any of our builds. Put on one zero, their energies agreed within 0.13 meV per atom in nine of ten, but about one magnetic run in fifty ended in another state."}, "notes": ["A learned potential took the relaxation's first steps, and DFT finished it. No distortion of lower symmetry was looked for, except any that an order of spins or orbitals brings, so the crystal may be unstable against one.", "The values with spin–orbit coupling rest on a further run, with no atom moved. All the others leave it out. In our tests on six compounds, our DFT code and VASP differed by 0.01 eV per atom on average in the coupling's effect on the formation energy.", "The hull is built from a list of measured and predicted phases of these elements, in the same method. Most of those were relaxed by a learned potential and then loosely by DFT, which in a few left the potential's cell as it was.", "A label such as Te1 counts that element's sites, in the structure's order.", "Our list of phases has no other structure of this formula, so none was compared.", "The gap in r²SCAN+rVV10 is typically 20 to 30% too narrow, by our tests.", "With spin–orbit coupling a gap in r²SCAN+rVV10 is usually too narrow, so it needn't be nearer the real one than the gap without."], "values": {"formation_energy_eV_per_atom": -1.931, "energy_above_hull_meV_per_atom": 0, "cohesive_energy_eV_per_atom": 4.7, "band_gap_eV": 2.82, "gap_is_direct": false, "least_direct_gap_eV": 2.86, "density_g_per_cm3": 6.69, "volume_Å3_per_atom": 15.28, "magnetic_order": "none", "formation_energy_with_spin_orbit_eV_per_atom": -1.917, "band_gap_with_spin_orbit_eV": 2.67, "least_direct_gap_with_spin_orbit_eV": 2.78, "dimensions_of_bonding": 2, "is_polar": false, "nearest_neighbours_Å": {"Te–O": 1.93, "La–O": 2.62, "Te–Br": 3.34}, "neighbours": {"La": "12 O (8 at 2.62 and 4 at 2.73 Å) [distorted LaO₁₂ cuboctahedron]", "Te1": "4 O at 2.02 Å", "Te2": "5 O (1 at 1.93 and 4 at 2.11 Å)", "Br": "4 Te at 3.34 Å", "O1": "1 Te at 1.93 Å and 4 La at 2.73 Å", "O2": "2 Te at 2.02 and 2.11 Å (137° apart) and 2 La at 2.62 Å"}, "shortest_distances_of_other_pairs_Å": {"La–La": 3.83}, "lowest_mixture_of_other_formulas": [{"formula": "La2Te4O11", "space_group": "C2/c", "share_of_atoms": 0.756, "formation_energy_eV_per_atom": -2.036, "structure_is_from": "the Materials Project"}, {"formula": "La(TeO3)Br", "space_group": "Pnma", "share_of_atoms": 0.133, "formation_energy_eV_per_atom": -2.248, "structure_is_by_analogy": true}, {"formula": "TeBr4", "space_group": "C2/c", "share_of_atoms": 0.111, "formation_energy_eV_per_atom": -0.4, "structure_is_from": "the Materials Project"}], "energy_above_that_mixture_meV_per_atom": -49}, "structure": {"cell": {"a": 5.41, "c": 18.798}, "sites": [["La", "4d", 0, 0.5, 0.25], ["Te", "4e", 0, 0, 0.1039], ["Te", "4e", 0, 0, 0.3738], ["Br", "4c", 0, 0.5, 0], ["O", "4e", 0, 0, 0.2711], ["O", "16m", 0.2328, 0.2328, 0.1549]], "relaxed_in": "r²SCAN+rVV10", "before_relaxation": {"source": "a guess, made by putting other elements into another crystal's structure, and relaxing or resizing it with learned potentials", "space_group": "I4/mmm", "cell": {"a": 5.447, "c": 19.033}, "sites": [["La", "4d", 0, 0.5, 0.25], ["Te", "4e", 0, 0, 0.1058], ["Te", "4e", 0, 0, 0.3724], ["Br", "4c", 0, 0.5, 0], ["O", "4e", 0, 0, 0.2709], ["O", "16m", 0.2332, 0.2332, 0.1559]]}}, "notes_on_the_results": {"notes": ["Through its 12 O, La shares faces with 4 La and 4 Te, edges with 4 Te, and corners with 4 La. Through its 4 O, Te1 shares edges with 4 La, and corners with 4 Te (Te–O–Te 137°). Through its 5 O, Te2 shares faces with 4 La, and corners with 4 Te (Te–O–Te 137°). That count leaves out Br.", "The strongest bonds, judged by their lengths, form layers and single Br atoms, and the shortest contact between those is Te–Br at 3.34 Å.", "The formation energy is relative to double hcp La, trigonal Te, solid Br₂ and O₂ molecules.", "The relaxed crystal is itself among the listed phases, one built by analogy with a form of NdTe₂BrO₅.", "No moments survive from a start with parallel spins.", "The band gap is indirect, from the zone-boundary point k = (0.5, 0.5, 0) to a point near k = (0.42, 0, 0). The least direct gap lies at a point near k = (0.43, 0, 0). Here k is in the reciprocal axes of the conventional cell."]}, "run_times": {"relaxation_and_ground_state": ["The learned potential PET-MAD, first guess at the structure, which DFT may not use (18 atoms): 11 s on 4 vCPUs (AMD EPYC).", "Our DFT code, r²SCAN+rVV10 single point, 2 runs (18 atoms): 7 s (32 k-points) and 21 s (36 k-points, spin-polarised) on 4 vCPUs (Intel Xeon).", "Our DFT code, r²SCAN+rVV10 relaxation (18 atoms, 36 k-points, 7 steps): 21 s on 4 vCPUs (Intel Xeon).", "Our DFT code, r²SCAN+rVV10 relaxation (18 atoms, 147 k-points, 2 steps): 11 s on 16 vCPUs (Intel Xeon).", "Our DFT code, r²SCAN+rVV10 single point with band energies (18 atoms, 36 k-points, bands at 51 k-points): 24 s on 16 vCPUs (Intel Xeon).", "Our DFT code, r²SCAN+rVV10 single point with band energies (18 atoms, 36 k-points, bands at 19 k-points): 20 s on 4 vCPUs (Intel Xeon).", "Our DFT code, r²SCAN+rVV10+SOC single point with band energies, 2 runs (18 atoms, 32 k-points): 17 s (bands at 10 k-points) and 26 s (with a search for the band edges over many further k-points) on 16 vCPUs.", "Together these used 26 vCPU-minutes."]}}